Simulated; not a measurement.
{"formula": "La6Pt2C", "space_group": "P2_1/c", "property": "electric field gradients and quadrupole couplings", "method": {"name": "r²SCAN", "program": "dft", "known_error": "These runs use the DFT code's usual PAW data, as the ground state did."}, "notes": ["The gradients are for atoms at rest. Vzz is the tensor's principal value of largest size. A coupling is the size of eQVzz/h, for the isotope's tabulated quadrupole moment Q (Stone, IAEA, INDC(NDS)-0833, 2021). A site's number counts its element's sites in the structure's order.", "Spin–orbit coupling is left out, which can move the gradients at and beside Pt. In our tests it moved some heavy elements' by next to nothing, and Bi's in Bi₂Se₃ by over half.", "At La1, La2, La3 and C, a coarser mesh of k-points may change the gradient by up to a quarter, or by 0.04 × 10²¹ V/m² where it is small.", "We haven't compared a gradient at Pt with measurement, so the known error doesn't cover it.", "The gradients are those of the magnetic state, whose order, uneven filling of the orbitals or slight distortion can give a site a gradient or an asymmetry that the structure's symmetry forbids. Where it makes a site's atoms differ, the largest is given. An NQR line leaves out the hyperfine field of that order, which would split it."], "caution": "Some of these results are doubtful; see the notes after them.", "structure": {"cell": {"a": 6.863, "b": 7.413, "c": 12.157, "beta": 122.24}, "sites": [["La", "4e", 0.1113, 0.041, 0.2383], ["La", "4e", 0.233, 0.6881, 0.0628], ["La", "4e", 0.3694, 0.1734, 0.0607], ["Pt", "4e", 0.3123, 0.1032, 0.7612], ["C", "2a", 0, 0, 0]], "relaxed_in": "r²SCAN", "starting_structure": "a calculated one from the Alexandria database"}, "values": {"sites": {"La1": {"Vzz_1e21_V_per_m2": -12.7, "asymmetry": 0.9, "isotope": "139La", "quadrupole_coupling_size_MHz": 63.4, "highest_NQR_line_MHz": 12.4}, "La2": {"Vzz_1e21_V_per_m2": -15.2, "asymmetry": 0.85, "isotope": "139La", "quadrupole_coupling_size_MHz": 75.6, "highest_NQR_line_MHz": 14.9}, "La3": {"Vzz_1e21_V_per_m2": -12.0, "asymmetry": 0.87, "isotope": "139La", "quadrupole_coupling_size_MHz": 59.6, "highest_NQR_line_MHz": 11.7}, "Pt": {"Vzz_1e21_V_per_m2": 24.6, "asymmetry": 0.29, "Vzz_axis": "at 14° to its shortest bond (to La)"}, "C": {"Vzz_1e21_V_per_m2": -0.32, "asymmetry": 0.97}}}, "ground_state": {"method": "r²SCAN", "program": "dft", "energy_above_hull_meV_per_atom": 24, "magnetic_order": "ferromagnetic", "kind_of_order_is_decided_in_this_method": false}, "notes_on_the_results": {"notes": ["The gradient at Pt is what is left of large parts that cancel.", "Where the asymmetry is near 1, Vzz's sign and axis say little.", "The remaining notes are on the crystal's structure and ground state.", "The magnetic order is undecided, since the lowest states are too close to rank with confidence. DFT often gives a metal weak moments that the real one lacks, so this one's may not be real."]}, "run_times": {"this_property": ["r²SCAN single point with electric field gradients (18 atoms, 392 k-points, spin-polarised): 6.0 min on 16 vCPUs (Intel Xeon).", "r²SCAN single point with electric field gradients on a coarser k-mesh as a check (18 atoms, 180 k-points, spin-polarised): 6.6 min on 16 vCPUs (Intel Xeon).", "Together these used 3.4 vCPU-hours."]}}